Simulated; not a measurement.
{"formula": "AgBi2F12", "space_group": "P-1", "property": "electric field gradients and quadrupole couplings", "method": {"name": "r²SCAN+rVV10", "program": "dft", "known_error": "In our tests on 74 crystals, none a known magnet or with a U, 83 quadrupole couplings lay typically 10% from the measured ones, but small ones can be far off, and in four salts with nearly degenerate d orbitals Fe's Mössbauer splittings were mostly 1.6 to 3 times too large."}, "notes": ["The gradients are for atoms at rest. Vzz is the tensor's principal value of largest size. A coupling is the size of eQVzz/h, for the isotope's tabulated quadrupole moment Q (Stone, IAEA, INDC(NDS)-0833, 2021, and for Bi arXiv:2503.19488). A site's number counts its element's sites in the structure's order. The gradients are calculated with harder PAW data than usual, which can change the gradients at elements other than Bi by about a tenth.", "Spin–orbit coupling is left out, which can move the gradients at and beside Bi. In our tests it moved some heavy elements' by next to nothing, and Bi's in Bi₂Se₃ by over half.", "The gradients are those of the magnetic state, whose order, uneven filling of the orbitals or slight distortion can give a site a gradient or an asymmetry that the structure's symmetry forbids. Where it makes a site's atoms differ, the largest is given. An NQR line leaves out the hyperfine field of that order, which would split it.", "The remaining notes are on the crystal's structure and ground state.", "Without a U, the gap in r²SCAN+rVV10 of a compound with moments on an open d shell can be several times too narrow.", "r²SCAN+rVV10 can choose the wrong magnetic order, or give one to a crystal that really has none."], "structure": {"cell": {"a": 5.022, "b": 5.487, "c": 8.683, "alpha": 76.92, "beta": 89.77, "gamma": 66.97}, "sites": [["Ag", "1a", 0, 0, 0], ["Bi", "2i", 0.2297, 0.5286, 0.719], ["F", "2i", 0.1843, 0.2378, 0.2784], ["F", "2i", 0.1663, 0.2659, 0.6169], ["F", "2i", 0.1941, 0.2817, 0.9347], ["F", "2i", 0.2968, 0.7497, 0.8711], ["F", "2i", 0.3142, 0.7602, 0.5342], ["F", "2i", 0.3459, 0.7023, 0.2204]], "relaxed_in": "r²SCAN+rVV10", "starting_structure": "a measured one from the Crystallography Open Database"}, "values": {"sites": {"Ag": {"Vzz_1e21_V_per_m2": -21.5, "asymmetry": 0.04}, "Bi": {"Vzz_1e21_V_per_m2": 13.7, "asymmetry": 0.73, "Vzz_axis": "at 55° to its shortest bond (to F)", "isotope": "209Bi", "quadrupole_coupling_size_MHz": 140, "highest_NQR_line_MHz": 22.2}, "F1": {"Vzz_1e21_V_per_m2": 21.0, "asymmetry": 0.03}, "F2": {"Vzz_1e21_V_per_m2": 20.2, "asymmetry": 0.06}, "F3": {"Vzz_1e21_V_per_m2": 16.1, "asymmetry": 0.39}, "F4": {"Vzz_1e21_V_per_m2": 15.7, "asymmetry": 0.46}, "F5": {"Vzz_1e21_V_per_m2": 21.3, "asymmetry": 0.04}, "F6": {"Vzz_1e21_V_per_m2": 19.5, "asymmetry": 0.06}}}, "ground_state": {"method": "r²SCAN+rVV10", "program": "dft", "energy_above_hull_meV_per_atom": 0, "magnetic_order": "antiferromagnetic"}, "notes_on_the_results": {"notes": ["By Löwdin's projections, Bi's p orbital along the axis of Vzz holds 0.45 electrons, and the two across it 0.45 each on average. These counts move charge from anions to cations, so they compare only between sites with like neighbours, and to about 0.03 electron. So small an imbalance says little about the gradient.", "The remaining notes are on the crystal's structure and ground state.", "Its volume ends 6% smaller than in the measured structure from which it began. The calculation leaves out thermal and zero-point expansion."]}, "run_times": {"this_property": ["r²SCAN+rVV10 single point with electric field gradients (30 atoms, 96 k-points, spin-polarised, 800 eV cutoff): 54 s on 16 vCPUs (AMD EPYC).", "r²SCAN+rVV10 single point (30 atoms, 96 k-points, spin-polarised): 68 s on 16 vCPUs (Intel Xeon).", "Together these used 33 vCPU-minutes."]}}